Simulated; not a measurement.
{"formula": "V2Co21B6", "space_group": "Fm-3m", "property": "Bader charges", "method": {"name": "r²SCAN, with Bader's analysis of the density", "program": "our DFT code", "known_error": "In our tests on over 100 crystals, our DFT code's and VASP's mean charges of an element differed by 0.01 e in the median, and by about 0.3 e at most, in perchlorates, where our DFT code's match a calculation with all the electrons."}, "notes": ["Sites are numbered by element in the order of the structure's list, and are given only where an element's atoms differ by 0.05 e or more.", "A Bader charge is not an oxidation state: in a salt it's usually smaller, and in an alloy it also counts how the atoms share the space.", "Our own script averages the atoms' charges, and gives any maximum of the density on a bond between two like atoms of a non-metal or metalloid to those atoms.", "Electrons between the atoms, as in an electride, count as an atom's unless the density has a maximum there.", "The remaining notes are on the crystal's structure and ground state.", "r²SCAN puts the magnetic metals Cr, Fe and Co too low in energy beside many of their compounds, so one that has been made can seem unstable, most of all where that element is among its competing phases.", "r²SCAN can give a metal moments that are too large, or that the real one lacks, and can choose the wrong order."], "values": {"mean_charges_e": {"V": 1.19, "Co": 0.02, "B": -0.46}, "charges_of_unlike_sites_e": {"Co1": 0.29, "Co2": -0.05, "Co3": 0.04}, "mean_basin_volumes_Å3": {"V": 9.5, "Co": 10.3, "B": 7.3}}, "structure": {"cell": {"a": 10.367}, "sites": [["V", "8c", 0.25, 0.25, 0.25], ["Co", "4a", 0, 0, 0], ["Co", "32f", 0.3803, 0.3803, 0.3803], ["Co", "48h", 0, 0.1712, 0.1712], ["B", "24e", 0.2753, 0, 0]], "relaxed_in": "r²SCAN", "starting_structure": "a calculated one from the Materials Project"}, "ground_state": {"method": "r²SCAN", "program": "our DFT code", "energy_above_hull_meV_per_atom": 40, "magnetic_order": "ferrimagnetic"}, "run_times": {"this_property": ["Our DFT code, r²SCAN single point with Bader charges (29 atoms, 7×7×7 k-mesh, spin-polarised): 87 s on 16 vCPUs (AMD EPYC)."]}}